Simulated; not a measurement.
{"title": "Co-reactant's ligand exchange, on hydroxylated monoclinic ZrO₂(-111), with 4.5 bridging OH per nm²: first Ti(OiPr)₄ binds at O–H and loses OiPr as iPrOH; and in this step H₂O replaces the grafted group's OiPr with OH, releasing iPrOH", "sort": "co-reactant's ligand exchange", "process": "Steps of this sort occur in a co-reactant's half-cycle of atomic layer deposition. These molecules and this surface are one of many combinations that were calculated for comparison, and need not be a working process.", "equation": "O–Ti(OiPr)₃* + H₂O → O–Ti(OH)(OiPr)₂* + iPrOH", "notation": "A star marks what is bound to the surface. The atoms before a grafted atom count the surface's hydrogens that its ligands have taken, and it may be bonded to more. OiPr is isopropoxo.", "surface": "hydroxylated monoclinic ZrO₂(-111), with 4.5 bridging OH per nm², carrying the product of O–H* + Ti(OiPr)₄ → O–Ti(OiPr)₃* + iPrOH. Its Ti atom is bonded to two O of the face's own", "molecules": ["Ti(OiPr)₄, tetraisopropoxotitanium (TTIP)", "H₂O, water", "iPrOH, isopropanol"], "series": [{"series": "on several surfaces: first Ti(OiPr)₄ binds at X–H and loses OiPr as iPrOH; and in this step H₂O replaces the grafted group's OiPr with OH, releasing iPrOH", "what_changes": "the surface", "here": "hydroxylated monoclinic ZrO₂(-111), with 4.5 bridging OH per nm²"}, {"series": "on hydroxylated monoclinic ZrO₂(-111), with 4.5 bridging OH per nm²: first TiL₄ binds at O–H and loses L as HL; and in this step H₂O replaces the grafted group's L with OH, releasing HL", "what_changes": "the ligand L", "here": "OiPr"}], "method": {"slab": "The slab was cut from the bulk crystal, with 3 trilayers, of which the lowest is held. Water was split on it, at places that were sought with the learned potential PET-MAD and ranked in r²SCAN+rVV10. Its back has the same ending, which is held too. The cell has r²SCAN+rVV10's own lattice constants. Every OH bridges two Zr, whereas half of those on the like face of HfO₂ are terminal, so the two differ in their sites as well as their cation. For this record DFT relaxed all but the 45 held atoms of the slab's 159 (TiZr₃₆C₉H₃₂O₈₁), in a periodic cell of 11.97 by 12.18 Å at 114° (1.33 nm²) that is 30 Å high. Any DFT that went into making the slab beforehand, as for its lattice constants, was done in our DFT code, another plane-wave PAW code.", "dft": "Plane-wave PAW DFT in VASP 6.6.1, with a cutoff of 500 eV, the Γ point alone, Gaussian smearing of 0.01 eV and a dipole correction. Each gas is one molecule in a box, at the same cutoff. The PAW datasets are VASP's C_GW_new, H_GW, O_GW_new, Ti_sv_GW and Zr_sv_GW, whose projectors are applied in real space on slabs. Structures were converged on r²SCAN+rVV10's own forces, to 0.03 eV/Å unless a doubt says otherwise, by our optimiser, in which a learned potential only chooses the next point. Each energy is then a single point from a fresh start, with its total moment held at a whole number. Where a closed shell on a slab had orbitals that polarise easily, or a narrow gap, a start with opposed moments was tried too, and a triplet if that won, if the gap was narrow or, in r²SCAN+rVV10, if one atom had filled and empty levels close together. A molecule with a small gap was tried at other total moments. Other methods began from r²SCAN+rVV10's moments, and on a slab kept an open shell's total. The lowest state is given, and that search can miss a lower one. The values in HSE06-D3(BJ), rev-vdW-DF2 and RPBE are such single points on r²SCAN+rVV10's structures, and not those methods' own minima or saddles. RPBE has no dispersion term, so can put a state that dispersion binds, as it does a large adsorbed molecule, far too high. Short launches in RPBE start each run, seed its spins, and print the charges of r²SCAN+rVV10's orbitals, which they then hold still. Their energies and forces, of which VASP can warn, aren't used.", "search": "Paths were searched with the potential PET-MAD (PET-MAD-S 1.6, learned from r²SCAN without spin), with D3(BJ) added. From 6 choices of reacting atoms it relaxed 190 poses with the bonds half made, tried to climb from 19 of them to saddles, and drove the bonds from 20 other starts, and found 17 paths, repeats included. The choices were of these sorts: at the grafted Ti, with the molecule's hydrogen going straight to the OiPr; at the grafted Ti, with the molecule's proton passed on by an OH bonded to two Zr. A second learned potential made 136 further searches for saddles and relaxed 200 poses of the adsorbed gas. 4 of the lowest paths were then tried in DFT. The record gives one that runs downhill from the gas if there is one, and otherwise the lowest, preferring those without side reactions. Each saddle has a negative curvature in DFT, and was followed down on both sides. A lower path, or another reaction altogether, may exist. Any barrier between the gas and the path's start wasn't searched for in DFT.", "zero_point_terms": "They are harmonic, from the vibrations of 19 atoms at and around the reacting bonds, with all the others held. Each is for r²SCAN+rVV10's own states, and needn't suit a method whose value is between others. DFT's are from central differences of 0.03 Å, which soften the turning of an X–H, so that a free H₂'s or HF's reads up to about 200i cm⁻¹. "}, "known_errors": ["This sort of step missed our check against measurements. Against 4 measured apparent activation energies, of silanes with silica's OH and of water with Al–CH₃, with zero-point terms added, r²SCAN+rVV10 was off by 0.27 eV on average (31% of their mean size), and too low in 2. On the same structures the error was 0.26 eV (30%) in HSE06-D3(BJ), 0.28 eV (33%) in rev-vdW-DF2, 0.48 eV (56%) in RPBE. Of 5 differences over 0.3 eV between those cases, r²SCAN+rVV10 had the right sign in 3, and was off by 0.45 eV (55%) on average. One reference was measured in supercritical CO₂, and one is our slope through two measured rates. No barrier of a metal precursor, or on a nitride, was checked. As a rough test of energies, one molecule's ligand exchanges in r²SCAN+rVV10 released this share of a whole cycle's measured heat, which includes the film's condensation: 72% for Al₂O₃. These checks, and any counts of repeated searches, are from calculations in our DFT code, another code. On our DFT code's structures for 81 cases, VASP's barriers and energies differed from that code's by a mean 0.016 eV in r²SCAN+rVV10 (1.4% of their mean size), by 0.009 eV or less in HSE06-D3(BJ) and RPBE (under 1%), and by 0.031 eV in rev-vdW-DF2 (3%). In the 38 quickest of 64 cases that were repeated whole, r²SCAN+rVV10's values differed by a median 0.013 eV (1%). But three of those searches ended with another path or site, and had values up to fourfold, or 1.5 eV, apart.", "In 97 random steps of this kind, searched with one potential, a second search with twice the tries found a path more than 0.1 eV lower, or one with no barrier, in 16, where barriers averaged 0.9 eV. Three slower ones hadn't ended, and neither search can find a mechanism that wasn't among its routes.", "In our DFT code, a finer k-mesh moved barriers and reaction energies by under 0.01 eV on average (under 1%), and by 0.17 eV at most.", "Energies are electronic ones, extrapolated to no smearing, with no zero-point, thermal or entropy terms and no spin–orbit coupling. They hold for this slab and coverage, and the slab's size wasn't varied for this case."], "reacting_bonds": {"site_and_mechanism": "at the grafted Ti, with the molecule's hydrogen going straight to the OiPr", "bonds_to_form": ["H161–O152", "Ti126–O160"], "bonds_to_break": ["O160–H161"], "bonds_free_to_break_or_stay": ["Ti126–O152"]}, "outcome": "One saddle was found on the path. The path's largest rise is from the adsorbed complex to the products apart.", "values": [{"quantity": "barrier", "definition": "The energy of the saddle less that of the adsorbed complex. The path itself starts 0.07 eV above the latter, and no barrier between those two was calculated.", "eV": {"r²SCAN+rVV10": 0.73, "HSE06-D3(BJ)": 0.83, "rev-vdW-DF2": 0.8, "RPBE": 1.14}, "agreement": "The slab's 3 methods with dispersion span 0.10 eV, or 14% of r²SCAN+rVV10's value.", "zero_point_term_to_add_eV": {"r²SCAN+rVV10": -0.06}}, {"quantity": "saddle's energy from the gas", "definition": "The energy of the saddle less that of the reactants apart. It's negative where the saddle lies below the gas's level.", "eV": {"r²SCAN+rVV10": 0.13, "HSE06-D3(BJ)": 0.24, "rev-vdW-DF2": 0.25, "RPBE": 0.94}, "agreement": "The slab's 3 methods with dispersion agree on the sign, and span 0.12 eV, or 92% of r²SCAN+rVV10's value. RPBE, without dispersion, has the same sign as r²SCAN+rVV10.", "zero_point_term_to_add_eV": {"r²SCAN+rVV10": 0.02}}, {"quantity": "reverse barrier", "definition": "The energy of the saddle less that of the path's end.", "eV": {"r²SCAN+rVV10": 0.07, "HSE06-D3(BJ)": 0.09, "rev-vdW-DF2": 0.05, "RPBE": 0.08}, "agreement": "The slab's 3 methods with dispersion span 0.04 eV.", "zero_point_term_to_add_eV": {"r²SCAN+rVV10": -0.09}}, {"quantity": "largest rise", "definition": "Each method's own largest rise from one state to a later one, between the reactants and the products, among the states that it calculated. In r²SCAN+rVV10 it's from the adsorbed complex to the products apart.", "eV": {"r²SCAN+rVV10": 0.89, "HSE06-D3(BJ)": 0.9, "rev-vdW-DF2": 0.84, "RPBE": 1.14}, "agreement": "The slab's 3 methods with dispersion span 0.06 eV, or 7% of r²SCAN+rVV10's value.", "zero_point_term_to_add_eV": {"r²SCAN+rVV10": -0.05}}, {"quantity": "adsorption energy", "definition": "The energy of the adsorbed complex less that of the reactants apart. It's negative where the gas binds, before it reacts. Only places near the reacting sites were searched.", "eV": {"r²SCAN+rVV10": -0.61, "HSE06-D3(BJ)": -0.59, "rev-vdW-DF2": -0.55, "RPBE": -0.2}, "agreement": "The slab's 3 methods with dispersion agree on the sign, and span 0.06 eV, or 10% of r²SCAN+rVV10's value. RPBE, without dispersion, has the same sign as r²SCAN+rVV10.", "zero_point_term_to_add_eV": {"r²SCAN+rVV10": 0.08}}, {"quantity": "reaction energy", "definition": "The energy of the products apart less that of the reactants apart. It's negative where the step releases energy. The surface after was relaxed from this path's end, and may not be in its lowest form.", "eV": {"r²SCAN+rVV10": 0.29, "HSE06-D3(BJ)": 0.31, "rev-vdW-DF2": 0.29, "RPBE": -0.03}, "agreement": "The slab's 3 methods with dispersion agree on the sign, and span 0.02 eV, or 7% of r²SCAN+rVV10's value.", "zero_point_term_to_add_eV": {"r²SCAN+rVV10": 0.03}}, {"quantity": "reaction energy to the lowest product found", "definition": "The same equation's energy, to the lowest product of a separate search over sites and conformers, which a learned potential proposed and DFT relaxed. No path to that product was calculated. This case's series take this value. Its route or site, before it relaxed: at the grafted Ti, with the molecule's proton passed on by an OH bonded to two Zr. In it Zr103 is bonded to O82, O111, O114, O160, O86, O107 and O117; O117 is bonded to H161, Zr91 and Zr103; Ti126 is bonded to O119, O152, O141, O160 and O107; O160 is bonded to H162, Ti126 and Zr103; H161 is bonded to O117.", "eV": {"r²SCAN+rVV10": 0.19, "HSE06-D3(BJ)": 0.24, "rev-vdW-DF2": 0.17, "RPBE": -0.5}, "agreement": "The slab's 3 methods with dispersion agree on the sign, and span 0.07 eV, or 37% of r²SCAN+rVV10's value. RPBE, without dispersion, has the opposite sign to r²SCAN+rVV10."}, {"quantity": "reaction energy before anything leaves", "definition": "The energy of the path's end less that of the reactants apart.", "eV": {"r²SCAN+rVV10": 0.05, "HSE06-D3(BJ)": 0.15, "rev-vdW-DF2": 0.2, "RPBE": 0.86}, "agreement": "The slab's 3 methods with dispersion agree on the sign, and span 0.15 eV. RPBE, without dispersion, has the same sign as r²SCAN+rVV10.", "zero_point_term_to_add_eV": {"r²SCAN+rVV10": 0.11}}, {"quantity": "desorption energy of what leaves", "definition": "The energy of the products apart less that of the path's end. It includes the surface's relaxation afterwards, and no barrier to it was searched for.", "eV": {"r²SCAN+rVV10": 0.23, "HSE06-D3(BJ)": 0.16, "rev-vdW-DF2": 0.09, "RPBE": -0.89}, "agreement": "The slab's 3 methods with dispersion agree on the sign, and span 0.14 eV, or 61% of r²SCAN+rVV10's value. RPBE, without dispersion, has the opposite sign to r²SCAN+rVV10.", "zero_point_term_to_add_eV": {"r²SCAN+rVV10": -0.08}}], "rate_constants": {"about": "log₁₀ of rates in s⁻¹ over one saddle at one site, by harmonic transition-state theory. Each takes its method's energies, and r²SCAN+rVV10's quantum vibrations of the atoms that the zero-point terms cover, with those under 50 cm⁻¹ raised to that. The spread is that of the methods with dispersion. It isn't the whole error, since tunnelling, other paths, anharmonic motion and the other atoms' entropy are left out. None is given where a barrier is too low for the theory, or from a molecule that the method binds by under 3kT. They haven't been checked against measurements, and aren't rates of growth or etching.", "tables": [{"of": "From the gas over the saddle. It's for a free site and an ideal gas at 1 Torr, and holds while adsorbed molecules mostly desorb again. None is given where they would mostly fill the site. The products lie above this saddle, so the whole step can be far slower.", "rates": [{"celsius": 100, "log10_per_second": {"r²SCAN+rVV10": 0.4, "HSE06-D3(BJ)": -1.1, "rev-vdW-DF2": -1.3, "RPBE": -10.6}, "spread_in_decades": 1.7}, {"celsius": 200, "log10_per_second": {"r²SCAN+rVV10": 0.7, "HSE06-D3(BJ)": -0.5, "rev-vdW-DF2": -0.6, "RPBE": -7.9}, "spread_in_decades": 1.3}, {"celsius": 300, "log10_per_second": {"r²SCAN+rVV10": 1.0, "HSE06-D3(BJ)": 0.0, "rev-vdW-DF2": -0.1, "RPBE": -6.2}, "spread_in_decades": 1.1}, {"celsius": 400, "log10_per_second": {"r²SCAN+rVV10": 1.2, "HSE06-D3(BJ)": 0.3, "rev-vdW-DF2": 0.2, "RPBE": -4.9}, "spread_in_decades": 1.0}]}, {"of": "From the adsorbed complex over the saddle. The molecule can desorb instead, so this doesn't rank gases by how readily they react. The products lie above this saddle, so the whole step can be far slower.", "rates": [{"celsius": 100, "log10_per_second": {"r²SCAN+rVV10": 2.9, "HSE06-D3(BJ)": 1.5, "rev-vdW-DF2": 2.0, "RPBE": -2.6}, "spread_in_decades": 1.4}, {"celsius": 200, "log10_per_second": {"r²SCAN+rVV10": 4.7, "HSE06-D3(BJ)": 3.7, "rev-vdW-DF2": 4.0, "RPBE": 0.4}, "spread_in_decades": 1.0}, {"celsius": 300, "log10_per_second": {"r²SCAN+rVV10": 6.0, "HSE06-D3(BJ)": 5.1, "rev-vdW-DF2": 5.4, "RPBE": null}, "spread_in_decades": 0.9}, {"celsius": 400, "log10_per_second": {"r²SCAN+rVV10": 6.8, "HSE06-D3(BJ)": 6.1, "rev-vdW-DF2": 6.3, "RPBE": null}, "spread_in_decades": 0.7}]}]}, "notes": ["HSE06-D3(BJ)'s exact exchange is on VASP's coarser grid (PRECFOCK = Fast). "], "states": {"about": "All of these are r²SCAN+rVV10's, unless a key names another method. An atom's number is its place in the cell, and a bonded neighbour is any atom within about 1.3 times the sum of the covalent radii, which at a saddle can be a mere contact. Energies count from the surface before the step, with any arriving gas far away. An imaginary wavenumber is from DFT's curvature along a direction that the optimiser's model gave, so its size is roughly a lower limit. Stiff vibrations are the harmonic ones above 1300 cm⁻¹, of the atoms around the reacting bonds alone. A slab's gap and edges are those of the whole thin slab at its k-points, surface states and underside included, so they aren't the material's own. Where a molecule has no bound empty level, its LUMO is a state of its box. The dipole is the whole cell's, and is positive where its positive end is on top. Bader's charges are from VASP's smooth valence density, in basins that critic2 found, and in tests lay up to 0.23 e from those of our DFT code (about 6% of Si's, and 10% of H's). ", "in_order": [{"state": "the surface before the step", "is": "a minimum", "lengths_Å": {"Ti126–O152": 1.81}, "bonded_neighbours_Å": {"Ti126": "O119 1.77, O152 1.81, O141 1.95, O130 1.98, O107 2.04", "O152": "C150 1.41, Ti126 1.81"}, "bader_charges_e": {"Ti126": 2.25, "O152": -1.17}, "gap_eV": {"r²SCAN+rVV10": 4.12, "HSE06-D3(BJ)": 5.37}, "band_edges_from_the_vacuum_eV": {"r²SCAN+rVV10": {"highest_filled": -6.06, "lowest_empty": -1.94}, "HSE06-D3(BJ)": {"highest_filled": -6.8, "lowest_empty": -1.43}}, "dipole_e_Å": 0.34}, {"state": "the arriving gas", "is": "a molecule of H₂O", "lengths_Å": {"O160–H161": 0.96}, "stiff_vibrations_per_cm": [1629, 3778, 3882], "bonded_neighbours_Å": {"O160": "H161 0.96, H162 0.96", "H161": "O160 0.96"}, "bader_charges_e": {"O160": -1.25, "H161": 0.62}, "homo_lumo_gap_eV": {"r²SCAN+rVV10": 7.19, "HSE06-D3(BJ)": 7.95}}, {"state": "the adsorbed complex", "is": "a minimum off the path, the lowest that was found with the gas whole, which may lie at another site", "energy_eV": -0.61, "lengths_Å": {"O160–H161": 0.96, "H162–O112": 1.76, "O160–H123": 1.89}, "bonded_neighbours_Å": {"O112": "Zr101 2.11, Zr91 2.14, Zr105 2.24", "H123": "O117 0.97", "O160": "H161 0.96, H162 0.99", "H161": "O160 0.96", "H162": "O160 0.99"}, "bader_charges_e": {"O112": -1.34, "H123": 0.68, "O160": -1.3, "H161": 0.62, "H162": 0.66, "sum over the atoms from the gas": -0.02}, "gap_eV": {"r²SCAN+rVV10": 4.11, "HSE06-D3(BJ)": 5.37}, "dipole_e_Å": 0.35}, {"state": "the path's start", "is": "a minimum", "energy_eV": -0.53, "lengths_Å": {"H161–O152": 1.96, "Ti126–O160": 3.31, "O160–H161": 0.98, "Ti126–O152": 1.86}}, {"state": "the saddle", "is": "a saddle", "energy_eV": 0.13, "lengths_Å": {"H161–O152": 1.1, "Ti126–O160": 2.25, "O160–H161": 1.38, "Ti126–O152": 2.07}, "angles_deg": {"O160–H161–O152": 142, "Ti126–O152–H161": 82, "H161–O160–Ti126": 70, "O152–Ti126–O160": 66}, "imaginary_wavenumber_per_cm": 463, "bonded_neighbours_Å": {"Ti126": "O119 1.78, O107 1.89, O141 1.95, O130 1.99, O152 2.07, O160 2.25", "O152": "H161 1.10, C150 1.43, Ti126 2.07", "O160": "H162 0.96, Ti126 2.25", "H161": "O152 1.10"}, "bader_charges_e": {"Ti126": 2.29, "O152": -1.26, "O160": -1.31, "H161": 0.65}, "gap_eV": {"r²SCAN+rVV10": 3.47, "HSE06-D3(BJ)": 4.79}, "dipole_e_Å": 0.44}, {"state": "the path's end", "is": "a minimum", "energy_eV": 0.05, "lengths_Å": {"H161–O152": 0.98, "Ti126–O160": 2.06, "O160–H161": 1.9, "Ti126–O152": 2.19}, "bonded_neighbours_Å": {"Ti126": "O119 1.82, O107 1.86, O141 1.95, O130 1.99, O160 2.06, O152 2.19", "O152": "H161 0.98, C150 1.45, Ti126 2.19", "O160": "H162 0.96, Ti126 2.06", "H161": "O152 0.98"}, "bader_charges_e": {"Ti126": 2.3, "O152": -1.25, "O160": -1.3, "H161": 0.67}, "gap_eV": {"r²SCAN+rVV10": 3.4, "HSE06-D3(BJ)": 4.73}, "dipole_e_Å": 0.62}, {"state": "the surface after the step", "is": "a minimum", "lengths_Å": {"Ti126–O160": 1.83}, "stiff_vibrations_per_cm": [3879], "bonded_neighbours_Å": {"Ti126": "O119 1.76, O160 1.83, O141 1.96, O130 1.98, O107 2.00", "O160": "H162 0.96, Ti126 1.83"}, "bader_charges_e": {"Ti126": 2.26, "O160": -1.23}, "gap_eV": {"r²SCAN+rVV10": 4.09, "HSE06-D3(BJ)": 5.39}, "band_edges_from_the_vacuum_eV": {"r²SCAN+rVV10": {"highest_filled": -6.2, "lowest_empty": -2.11}, "HSE06-D3(BJ)": {"highest_filled": -6.94, "lowest_empty": -1.56}}, "dipole_e_Å": 0.23}, {"state": "the leaving gas", "is": "a molecule of C₃H₈O", "lengths_Å": {"H161–O152": 0.96}, "bonded_neighbours_Å": {"O152": "H161 0.96, C150 1.43", "H161": "O152 0.96"}, "bader_charges_e": {"O152": -1.18, "H161": 0.61}, "homo_lumo_gap_eV": {"r²SCAN+rVV10": 6.25, "HSE06-D3(BJ)": 6.87}}]}, "structures": {"about": "Positions in Å of the reacting groups and the atoms that hold them, with the vacuum along +z. The slab is periodic in its plane, so two bonded atoms may be printed a cell apart. The minima and saddles are r²SCAN+rVV10's.", "the path's start": "O107 9.81 1.65 15.03; O119 7.69 1.57 16.48; Ti126 9.37 1.54 16.97; O130 10.11 3.38 16.87; O141 10.20 -0.22 16.75; C149 9.39 1.09 21.18; C150 8.76 1.86 20.03; C151 7.27 1.58 19.89; O152 9.44 1.56 18.82; H153 8.92 1.37 22.13; H154 10.45 1.31 21.25; H155 9.26 0.01 21.04; H156 8.89 2.94 20.22; H157 6.74 1.91 20.79; H158 6.85 2.11 19.02; H159 7.08 0.51 19.75; O160 12.31 1.92 18.43; H161 11.39 1.79 18.73; H162 12.75 1.09 18.64", "the saddle": "O107 9.89 1.62 15.05; O119 7.79 1.58 16.49; Ti126 9.52 1.53 16.90; O130 9.99 3.46 16.81; O141 10.06 -0.34 16.74; C149 9.09 1.19 21.33; C150 8.58 1.94 20.11; C151 7.11 1.70 19.84; O152 9.33 1.53 18.96; H153 8.56 1.52 22.22; H154 10.16 1.37 21.48; H155 8.93 0.11 21.21; H156 8.75 3.02 20.25; H157 6.51 2.09 20.66; H158 6.80 2.18 18.91; H159 6.91 0.63 19.74; O160 11.47 1.65 18.01; H161 10.42 1.63 18.90; H162 11.87 0.77 18.08", "the path's end": "O107 9.92 1.61 15.06; O119 7.81 1.60 16.48; Ti126 9.58 1.53 16.89; O130 9.97 3.49 16.80; O141 10.03 -0.36 16.75; C149 8.38 1.26 21.31; C150 8.09 1.97 20.01; C151 6.71 1.68 19.47; O152 9.05 1.54 19.01; H153 7.68 1.60 22.09; H154 9.40 1.47 21.66; H155 8.26 0.18 21.20; H156 8.21 3.06 20.14; H157 5.95 2.05 20.17; H158 6.56 2.16 18.49; H159 6.56 0.61 19.34; O160 11.34 1.65 17.95; H161 9.98 1.68 19.29; H162 11.72 0.78 18.09"}, "run_times": ["search for the lowest product with the learned potential PET-MAD and D3(BJ), 2 runs (162 to 171 atoms): 769 to 1,192 s each on 16 vCPUs (AMD EPYC).", "first guesses at the step's saddles with the learned potential PET-MAD and D3(BJ), 2 runs (162 to 171 atoms): 643 to 948 s each on 16 vCPUs (AMD EPYC).", "relaxations with a learned potential, and not DFT, 3 runs (150 to 162 atoms): 24 to 91 s each on one shared H100.", "checks of the proposed structures with the learned potential PET-MAD and D3(BJ), 3 runs (162 to 171 atoms): 76 to 437 s each on 8 vCPUs (AMD EPYC).", "r²SCAN+rVV10 relaxation in VASP, with the learned potential PET-MAD choosing the steps, 15 runs (126 to 162 atoms): 531 to 1,992 s each on 32 vCPUs (AMD EPYC, Intel Xeon).", "r²SCAN+rVV10 single point in VASP, after a rough start in RPBE, 18 runs (126 to 162 atoms): 461 to 2,163 s each on 32 vCPUs (AMD EPYC, Intel Xeon).", "r²SCAN+rVV10 relaxation of a molecule in VASP, with the learned potential PET-MAD choosing the steps, 5 runs (3 to 45 atoms): 92 to 8,693 s each on 8 vCPUs (AMD EPYC, Intel Xeon).", "r²SCAN+rVV10 single point of a molecule in VASP, after a rough start in RPBE, 4 runs (3 to 45 atoms): 86 to 756 s each on 8 vCPUs (AMD EPYC, Intel Xeon).", "search for the step's paths with the learned potential PET-MAD and D3(BJ) (162 atoms): 4,172 s on 16 vCPUs (Intel Xeon).", "searches for saddles and their ends with a learned potential, and not DFT, 3 runs (162 atoms): 18 to 199 s each on one shared H100.", "turning groups about their bonds, with no energies: 4 s on 4 vCPUs (AMD EPYC).", "r²SCAN+rVV10 search for saddles and their ends in VASP, with the learned potential PET-MAD choosing the steps (162 atoms): 9,510 s on 32 vCPUs (AMD EPYC).", "rev-vdW-DF2 single point in VASP, after a rough start in RPBE, 6 runs (150 to 162 atoms): 465 to 1,458 s each on 16 vCPUs (AMD EPYC, Intel Xeon).", "RPBE single point in VASP, after a rough start in RPBE, 6 runs (150 to 162 atoms): 331 to 2,182 s each on 16 vCPUs (AMD EPYC, Intel Xeon).", "HSE06-D3(BJ) single point in VASP, after a rough start in RPBE, 6 runs (150 to 162 atoms): 2,015 to 7,653 s each on 32 vCPUs (AMD EPYC, Intel Xeon).", "rev-vdW-DF2 single point of a molecule in VASP, after a rough start in RPBE, 2 runs (3 to 12 atoms): 31 to 85 s each on 8 vCPUs (AMD EPYC).", "RPBE single point of a molecule in VASP, after a rough start in RPBE, 2 runs (3 to 12 atoms): 17 to 34 s each on 8 vCPUs (AMD EPYC).", "HSE06-D3(BJ) single point of a molecule in VASP, after a rough start in RPBE, 2 runs (3 to 12 atoms): 25 to 45 s each on 8 vCPUs (AMD EPYC).", "r²SCAN+rVV10 force constants by finite differences in VASP, 5 runs (150 to 162 atoms): 10,687 to 22,896 s each on 32 vCPUs (AMD EPYC, Intel Xeon).", "r²SCAN+rVV10 force constants by finite differences in VASP, 2 runs (3 to 12 atoms): 363 to 2,586 s each on 8 vCPUs (AMD EPYC)."]}